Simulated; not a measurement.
{"formula": "C12H16N2O4", "space_group": "P-1", "property": "band gap", "method": {"name": "HSE06, without phonons or spin–orbit coupling, but for the values that name the coupling", "program": "dft", "known_error": ""}, "notes": ["Coordinates of k are in the reciprocal axes of the conventional cell."], "structure": {"cell": {"a": 4.344, "b": 11.939, "c": 12.77, "alpha": 62.64, "beta": 79.52, "gamma": 83.4}, "sites": [["C", "2i", 0.0382, 0.2869, 0.1244], ["C", "2i", 0.0595, 0.5619, 0.6031], ["C", "2i", 0.1421, 0.5414, 0.2991], ["C", "2i", 0.1485, 0.8258, 0.8503], ["C", "2i", 0.189, 1.0002, 0.3399], ["C", "2i", 0.1998, 0.9853, 0.2349], ["C", "2i", 0.1833, 0.6075, 0.8686], ["C", "2i", 0.2838, 0.2602, 0.4779], ["C", "2i", 0.3497, 0.9196, 0.4302], ["C", "2i", 0.3888, 0.88, 0.2307], ["C", "2i", 0.4436, 0.1996, 0.677], ["C", "2i", 0.46, 0.1814, 0.5768], ["H", "2i", 0.0028, 0.6051, 0.23], ["H", "2i", 0.0533, 0.0506, 0.0763], ["H", "2i", 0.0558, 0.0793, 0.3467], ["H", "2i", 0.0546, 0.5291, 0.8784], ["H", "2i", 0.1806, 0.3182, 0.0366], ["H", "2i", 0.1506, 0.6188, 0.6364], ["H", "2i", 0.1987, 0.2587, 0.1896], ["H", "2i", 0.2336, 0.5965, 0.3344], ["H", "2i", 0.2525, 0.524, 0.5597], ["H", "2i", 0.2999, 0.8551, 0.7642], ["H", "2i", 0.3376, 0.5025, 0.2576], ["H", "2i", 0.3006, 0.7993, 0.9179], ["H", "2i", 0.2997, 0.2754, 0.6863], ["H", "2i", 0.3365, 0.6426, 0.7829], ["H", "2i", 0.333, 0.5706, 0.9384], ["H", "2i", 0.3353, 0.933, 0.5091], ["O", "2i", 0.1174, 0.3556, 0.4921], ["O", "2i", 0.2468, 0.913, 0.0536], ["O", "2i", 0.2873, 0.2409, 0.3919], ["O", "2i", 0.3991, 0.2326, 0.8725], ["N", "2i", 0.0417, 0.0665, 0.1481], ["N", "2i", 0.4152, 0.8516, 0.1323]], "relaxed_in": "r²SCAN+rVV10", "starting_structure": "a measured one from the Crystallography Open Database"}, "values": {"band_gap_eV": 2.59, "gap_type": "direct", "valence_top_at": "zone-boundary point k = (0.5, 0, 0.5)", "conduction_bottom_at": "zone-boundary point k = (0.5, 0, 0.5)", "least_direct_gap_eV": 2.59, "band_gap_with_spin_orbit_eV": 2.59}, "ground_state": {"method": "r²SCAN+rVV10", "program": "dft", "energy_above_hull_meV_per_atom": 249, "band_gap_eV": 1.89, "magnetic_order": "none"}, "notes_on_the_results": {"notes": ["The conduction bands are as low at the zone-boundary point k = (0.5, 0.5, 0.5), to within 0.01 eV.", "Spin–orbit coupling doesn't change the gap in r²SCAN on this structure, and so is taken not to change HSE06's.", "The remaining notes are on the crystal's structure and ground state.", "Its volume ends 5% smaller than in the measured structure from which it began. The calculation leaves out thermal and zero-point expansion."]}, "run_times": {"this_property": ["HSE06 single point with band energies (68 atoms, 20 k-points, bands at 4 k-points): 58 s on 32 vCPUs (Intel Xeon).", "r²SCAN single point, 2 runs (68 atoms): 12 s (20 k-points) and 16 s (81 k-points) on 16 vCPUs.", "r²SCAN single point with band energies, 2 runs (68 atoms, 20 k-points): 13 s (bands at 45 k-points) and 55 s (bands at 107 k-points) on 16 vCPUs.", "r²SCAN+SOC single point with band energies (68 atoms, 20 k-points, with a search for the band edges over many further k-points): 69 s on 16 vCPUs (Intel Xeon).", "Together these used 75 vCPU-minutes.", "Of these, the runs added for a study of the band edges with spin–orbit coupling (methods run: r²SCAN, r²SCAN+SOC) used 44 vCPU-minutes.", "A calculation may also rest on runs that weren't added for it."]}}